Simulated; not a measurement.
{"material": "Cmcm ScSi(010) on Pnma PtSi(101)", "family": "joints between two conductors", "design": {"substrate": "PtSi", "film": "ScSi", "fit": 1}, "method": "One abrupt interface between two stoichiometric slabs in vacuum, at 0 K, with the film strained to the substrate. Indices are on the axes of each space group's standard setting. Each crystal was relaxed beforehand in r²SCAN+rVV10 in VASP. The learned potential PET-MAD ranked its faces and endings, and with D3 chose the arrangement, and but for magnetic metals and some other magnets set the film's thinning and inner displacements and each slab's far face, which DFT holds as they are. r²SCAN+rVV10 in our DFT code (PAW, 480 eV, dipole correction) relaxed up to 6 Å on each side of the interface, and the same atoms of each slab alone, for up to three pairs of endings. The values are those of the pair with the highest work of separation less the cost of its two cuts, which is the potential's less what the bare slabs gain in DFT.", "check_against_measurements": {"summary": "The works were compared with published values for 30 pairs. The 6 pairs of solid elements, whose values rest on estimated surface energies, were 0.27 J/m² off (root mean square), but the 24 of a metal on a carbide, nitride or boride, mostly measured as liquid drops and then raised by 28% (the median by which the solid metals' calculated surface energies exceed their liquids' measured surface tensions), were 1.3 J/m² too high on average, and their differences hardly beat predicting none (1.15 against 1.26 J/m²). The work functions of 41 faces, nearly all of elements, were 0.31 eV off, and 0.11 eV too low on average. Works between other compounds, and the distance, are unchecked. About a fifth of the library was added after this comparison: most of its magnets, ordered alloys and semimetals, every crystal of over 24 atoms, and those with Pr, Nd or a noble gas.", "properties": {"work of separation": {"bar": "missed, with an error in a change of 1.18 J/m², against a bar of 0.45 and 1.44 for predicting no change", "least_change_taken_as_resolved": "1.45 J/m²"}, "contact potential": {"bar": "missed, with an error in a change of 0.41 eV, against a bar of 0.30 and 0.82 for predicting no change", "least_change_taken_as_resolved": "0.45 eV"}}}, "warnings": ["Nothing tests how far the two crystals would react in time, or whether this interface could be grown. Other faces, endings or oxygen contents can give very different values."], "substrate": {"formula": "PtSi", "space_group": "Pnma", "lattice_lengths_A": [5.611, 3.606, 5.932], "face": "(101)", "cells_in_the_ending": 1, "outer_planes_before_relaxing": "Pt₂Si, Si at 0.9 Å, Si at 1.7 Å, Pt₂Si at 2.5 Å", "on_the_relaxed_bare_face": "each element's outermost atom lies at a depth of 0.0 Å for Si and 0.1 Å for Pt", "bare_work_function_eV": 5.13}, "film": {"formula": "ScSi", "space_group": "Cmcm", "lattice_lengths_A": [3.986, 9.885, 3.663], "face": "(010)", "cells_in_the_ending": 1, "outer_planes_before_relaxing": "Sc, Si at 0.6 Å, Si at 2.2 Å, Sc at 2.8 Å", "on_the_relaxed_bare_face": "each element's outermost atom lies at a depth of 0.0 Å for Sc and 0.4 Å for Si", "note": "The lattice lengths are the unstrained crystal's, and the bare levels the strained film's.", "bare_work_function_eV": 2.7}, "fit": "2 cells of ScSi(010) on 1 of PtSi(101), with [001] along [010], in 29.4 Å² and 48 atoms; the film is strained by +2.4% and −1.6% in the plane and −0.1% along its normal", "values": {"work_of_separation_J_per_m2": 3.11, "shortest_distance_across_A": 2.41, "contact_potential_eV": -2.44}, "standard_errors": {}, "definitions": {"work_of_separation_J_per_m2": "The energy to part the interface into two relaxed slabs, with the film still strained.", "shortest_distance_across_A": "The shortest distance between an atom of the substrate and one of the film.", "contact_potential_eV": "The film's work function less the substrate's, on the bare faces that join."}, "search": ["the learned potential PET-MAD, with D3's dispersion, relaxed 32 placings, and has a work of separation of 3.43 J/m² for this one", "PtSi ends, before relaxing and in one cell of its face, in Pt₂Si, Si at 0.9 Å, Si at 1.7 Å, Pt₂Si at 2.5 Å", "ScSi ends, before relaxing and in one cell of its face, in Sc, Si at 0.6 Å, Si at 2.2 Å, Sc at 2.8 Å"], "other_endings": [], "bonding": "shortest distance across 2.41 Å (Si–Pt, the film's atom first); contacts within 1.17 times their covalent radii and 0.7 Å of both atoms' shortest: Si–Pt 10.2 per nm² at 2.41–2.80 Å, Sc–Pt 13.6 per nm² at 2.79–3.07 Å, Sc–Si 13.6 per nm² at 2.81–3.03 Å", "structure": {"cell_A": [[3.606, 0.0, 0.0], [0.0, 8.165, 0.0], [0.0, 0.0, 38.4]], "symbols": "Pt Pt Si Si Si Si Pt Pt Pt Pt Si Si Si Si Pt Pt Pt Pt Si Si Si Si Pt Pt Sc Si Si Sc Sc Si Si Sc Sc Si Si Sc Sc Si Si Sc Sc Si Si Sc Sc Si Si Sc", "substrate_atoms": 24, "positions_from_the_learned_potential_A": [[2.7, 4.35, 6.94], [0.9, 0.2, 6.98], [0.9, 5.94, 6.85], [0.9, 2.58, 7.51], [2.7, 0.48, 8.41], [2.71, 5.23, 9.09], [2.7, 2.79, 9.34], [0.91, 6.8, 9.37], [2.71, 0.4, 10.86], [0.9, 4.45, 10.92], [0.9, 2.04, 11.04], [0.9, 6.82, 11.74], [2.7, 4.74, 12.52], [2.72, 1.37, 13.19], [2.7, 7.12, 13.34], [0.92, 3.01, 13.39], [2.72, 4.69, 14.92], [0.9, 0.65, 14.92], [0.91, 6.36, 15.09], [0.91, 2.98, 15.85], [2.71, 0.9, 16.72], [2.72, 5.76, 17.13], [2.72, 3.28, 17.48], [0.91, 7.37, 17.32], [2.72, 1.27, 31.55], [0.92, 7.39, 31.14], [2.72, 7.39, 29.53], [0.92, 5.35, 28.95], [2.73, 7.39, 26.78], [0.92, 1.27, 26.22], [2.73, 1.27, 24.61], [0.92, 7.39, 24.05], [2.72, 1.22, 21.83], [0.92, 7.4, 21.28], [2.73, 7.41, 19.59], [0.92, 5.25, 19.2], [2.72, 5.35, 31.55], [0.92, 3.31, 31.14], [2.72, 3.31, 29.53], [0.92, 1.27, 28.95], [2.73, 3.31, 26.78], [0.92, 5.35, 26.22], [2.73, 5.35, 24.61], [0.92, 3.31, 24.05], [2.72, 5.4, 21.85], [0.92, 3.3, 21.39], [2.72, 3.3, 19.89], [0.92, 1.39, 19.09]], "relaxed_positions_A": [[2.7, 4.35, 6.94], [0.9, 0.2, 6.98], [0.9, 5.94, 6.85], [0.9, 2.58, 7.51], [2.7, 0.48, 8.41], [2.71, 5.23, 9.09], [2.7, 2.79, 9.34], [0.91, 6.8, 9.37], [2.71, 0.4, 10.86], [0.9, 4.45, 10.92], [0.9, 2.04, 11.04], [0.9, 6.82, 11.74], [2.7, 4.74, 12.52], [2.72, 1.39, 13.21], [2.7, 7.14, 13.35], [0.92, 3.03, 13.39], [2.72, 4.71, 14.92], [0.9, 0.66, 14.94], [0.91, 6.39, 15.1], [0.91, 3.01, 15.83], [2.71, 0.94, 16.71], [2.72, 5.77, 17.13], [2.71, 3.31, 17.47], [0.91, 7.39, 17.39], [2.71, 1.29, 31.56], [0.91, 7.41, 31.14], [2.71, 7.41, 29.54], [0.91, 5.36, 28.95], [2.72, 7.4, 26.79], [0.92, 1.28, 26.22], [2.72, 1.28, 24.61], [0.92, 7.4, 24.05], [2.72, 1.22, 21.81], [0.91, 7.41, 21.26], [2.72, 7.44, 19.53], [0.91, 5.27, 19.22], [2.71, 5.37, 31.56], [0.91, 3.32, 31.14], [2.71, 3.32, 29.54], [0.91, 1.28, 28.95], [2.72, 3.32, 26.79], [0.92, 5.36, 26.22], [2.72, 5.36, 24.61], [0.92, 3.32, 24.05], [2.72, 5.43, 21.84], [0.91, 3.32, 21.38], [2.72, 3.33, 19.88], [0.91, 1.44, 19.09]], "largest_force_eV_per_A": 0.067}, "run_times": ["structure search with the learned potential PET-MAD and D3 (48 atoms): 86 s on 16 vCPUs (AMD EPYC).", "r²SCAN+rVV10 relaxation of a slab in our DFT code, 3 runs (24 to 48 atoms): 27 to 61 s each on 16 vCPUs (Intel Xeon).", "r²SCAN+rVV10 single point of a slab in our DFT code, 3 runs (24 to 48 atoms): 16 to 58 s each on 16 vCPUs (AMD EPYC, Intel Xeon)."]}